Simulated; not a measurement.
{"formula": "Ag25Bi3O18", "space_group": "P-3", "property": "point defect", "of": {"defect": "Cl on O's site", "site": ["O", "6g", 0.1564, 0.4646, 0.0556]}, "method": {"name": "HSE06 supercell at one k-point, with the atoms held where r²SCAN left them after a search in PBEsol, and corrected for its size", "program": "VASP 6.6.1, with our DFT code for the band gap and the permittivities, and pydefect 0.10.1 for the correction", "known_error": "Twenty donors' levels were 0.13 eV from measured ones on average, but the eight deeper than 0.1 eV were 0.3 off and the worst 1.2."}, "notes": ["Only the nearest neighbours are listed, so longer bonds may be left out.", "The remaining notes are on the crystal's structure and ground state.", "r²SCAN puts Cu's and Ag's filled d levels too high, so such a compound's gap is typically 0.8 to 1.5 eV too narrow, and can close."], "caution": "Some of these results are doubtful; see the notes after them.", "values": {"host_band_gap_eV": 1.1, "stable_charges": [1, 0], "transition_levels": [{"charges": "+1/0", "above_valence_band_eV": null, "below_conduction_band_eV": null}]}, "structure": {"cell": {"a": 11.59, "c": 6.276}, "sites": [["Ag", "1a", 0, 0, 0], ["Ag", "3e", 0.5, 0, 0], ["Ag", "3f", 0.5, 0, 0.5], ["Ag", "6g", 0.0186, 0.2676, 0.1551], ["Ag", "6g", 0.0501, 0.7439, 0.3382], ["Ag", "6g", 0.234, 0.4831, 0.7465], ["Bi", "1b", 0, 0, 0.5], ["Bi", "2d", "1/3", "2/3", 0.2315], ["O", "6g", 0.0756, 0.1715, 0.7032], ["O", "6g", 0.1564, 0.4646, 0.0556], ["O", "6g", 0.1835, 0.6742, 0.4451]], "relaxed_in": "r²SCAN", "starting_structure": "a measured one from the Crystallography Open Database"}, "ground_state": {"method": "r²SCAN", "program": "our DFT code", "energy_above_hull_meV_per_atom": 0, "magnetic_order": "none"}, "notes_on_the_results": {"notes": ["Charges from +1 to −1 were calculated, in a supercell of 92 atoms whose images lie 11.6 Å apart. There, at one mean-value k-point, away from Γ, VASP relaxed twelve defect structures with PBEsol, and then, with r²SCAN, the best at each charge that the defect held. A relaxation stops, often at its first step in the second functional, once it is predicted to gain under 4 meV more in the first or 8 meV in the second, and that gain is counted. One that runs out of steps may have up to 50 meV left. The size correction (after Kumagai and Oba) uses a static permittivity taken as 14.0 to 14.9 by axis. In our DFT code's perturbation theory with r²SCAN a polar vibration is too near zero in frequency to fix the permittivity, and that vibration is taken as real and very soft. That functional gives this crystal a direct gap of only 0.43 eV, so the permittivity is a rough one, from a coarse k-mesh that avoids the points of high symmetry. Of three sites it is on the one that is lowest at a charge of +1, by 0.26 and 0.67 eV in PBEsol. Its other charges were started only there, and on another site its levels may differ.", "VASP then ran HSE06 on two of the defect's structures and on the perfect cell, with the atoms held. Those are the states that were stable in r²SCAN or might become so, and the hybrid hasn't tested any other charge. The valence-band top is the perfect cell's highest level, moved by r²SCAN's step from its k-point to the true top, and the gap of 1.1 eV is HSE06's by our DFT code. These values leave out spin–orbit coupling, which hardly changes the ground state's gap.", "A carrier is widely spread in the hybrid. In so small a cell its exchange with itself and the size correction then make its level too deep, so that isn't settled.", "As the Fermi level rises through the gap, the defect's charge goes from +1 to 0. (+1/0) isn't settled, and came out 1.07 eV above the valence-band top and 0.02 eV below the conduction-band bottom. No negative state was found to be stable in the gap.", "Counting from the valence-band top, the study from r²SCAN's energies, in the same gap, has (+1/0) not settled.", "At a charge of +1, it has 3 Ag at 2.36 to 2.73 Å, where O had 3 Ag at 2.08 to 2.12 Å and 1 Bi at 2.47 Å (of which 1 Bi is now 3.09 Å away), and lies 0.6 Å off the site, and 2 Ag atoms have moved 1.2 to 1.6 Å away from the defect's site. At a charge of 0, with one unpaired electron and 66% of the atoms' spin on six O and one Bi, it has 3 Ag at 2.35 to 2.80 Å, where O had 3 Ag at 2.08 to 2.12 Å and 1 Bi at 2.47 Å (of which 1 Bi is now 3.06 Å away), and lies 0.6 Å off the site, and 2 Ag atoms have moved 1.2 to 1.6 Å away from the defect's site.", "At a charge of 0 a carrier has a wide orbital, which in so small a cell gains up to 0.09 eV too much by exchange with itself, so it may be bound that much less.", "Not every starting structure settled in the search for a distortion that traps an electron at a charge of +1, so a lower state at a charge of 0 may have been missed. At a charge of −1 the extra electrons spread widely from each of the search's usual starting structures that settled in PBEsol, whose conduction band lies too low. So four distorted starting structures were relaxed again at a k-point where that band lies 0.27 eV higher. None gave a settled structure with those electrons localised in the gap. A DX centre isn't ruled out.", "The remaining notes are on the crystal's structure and ground state.", "The ground state's band edges weren't searched for again with spin–orbit coupling, so its gap with that may be too wide."]}, "run_times": {"this_property": ["Our DFT code, r²SCAN single point (46 atoms, 16 k-points): 36 s on 4 vCPUs (Intel Xeon 6975P-C).", "Our DFT code, HSE06 single point with band energies (46 atoms, 9 k-points, bands at 1 k-point): 2.6 min on 32 vCPUs (AMD EPYC).", "Our DFT code, r²SCAN single point with band energies (46 atoms, 36 k-points, bands at 4 k-points): 46 s on 4 vCPUs (AMD EPYC 9R45).", "Our DFT code, r²SCAN DFPT permittivity and Born charges with their ground state (46 atoms, 16 k-points): 35 min on 16 vCPUs (AMD EPYC).", "Our DFT code, r²SCAN DFPT Γ-point phonons with their ground state (46 atoms, 16 k-points): 11 h on 16 vCPUs (AMD EPYC).", "pydefect, finite-size charge corrections, 12 runs: 2 to 3 s each on 4 vCPUs (AMD EPYC), summing to 25 s.", "Its runs, timed or not, include those on the perfect crystal, and the semilocal search for the defect's structures."]}}